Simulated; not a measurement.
{"formula": "Cu2NiS3", "space_group": "Cc", "property": "magnetic ground state among collinear orders", "method": {"name": "r²SCAN", "program": "dft", "known_error": "On metals of V to Ni other than oxides and halides in our tests, it told rightly whether a magnet has a net moment or is an antiferromagnet in 82 of 96, made strong magnets' net moments 14% too large on average, and gave moments to 13 of 22 that have no magnetic order. Its competing phases and elements may have used any of our builds. Put on one zero, their energies agreed within 0.13 meV per atom in nine of ten, but about one magnetic run in fifty ended in another state."}, "notes": ["The moments are spins alone, and a site's is that within a sphere whose radius is about 0.4 of its atom's shortest bond.", "A label such as S2 counts that element's sites, in the structure's order.", "Plain r²SCAN's moments in the antiferromagnetic metals that we tested were about right where the measured ones are large, but 1 to 2 μB too high where those are about 2 μB or less. Plain r²SCAN also gives moments, small or large, to many metals that have no magnetic order.", "Without a U, r²SCAN can turn an insulating sulfide or selenide with moments into a metal, as r²SCAN did GaV₄S₈ in our tests, though most such metals had no gap in HSE06 either."], "caution": "Some of these results are doubtful; see the notes after them.", "structure": {"cell": {"a": 6.277, "b": 10.928, "c": 6.276, "beta": 109.17}, "sites": [["Cu", "4a", 0, 0.0838, 0], ["Cu", "4a", 0.0014, 0.2503, 0.501], ["Ni", "4a", -0.0001, 0.4163, 0.004], ["S", "4a", 0.1203, 0.4219, 0.3719], ["S", "4a", 0.1226, 0.2548, 0.88], ["S", "4a", 0.1331, 0.0838, 0.3788]], "relaxed_in": "r²SCAN", "starting_structure": "a calculated one from the Alexandria database"}, "values": {"magnetic_order": "antiferromagnetic", "kind_of_order_is_decided_in_this_method": true, "net_moment_μB_per_formula_unit": 0.0, "site_moments_μB": {"Ni": [0.94, -0.94], "S2": [0.06, -0.06], "S3": [0.07, -0.07]}, "list_of_orders": [{"order": "the ground state's order (spins opposed in all of the Ni–Ni pairs at 3.64 Å, half at 5.14 Å, half at 6.29 Å and none at 6.31 Å)", "energy_meV_per_magnetic_atom": -34}, {"order": "spins opposed in all of the Ni–Ni pairs at 3.64 Å, none at 5.14 Å, 2/3 at 6.29 Å and none at 6.31 Å", "energy_meV_per_magnetic_atom": -31}, {"order": "spins opposed in all of the Ni–Ni pairs at 3.64 Å, all at 5.14 Å, 1/3 at 6.29 Å and none at 6.31 Å", "energy_meV_per_magnetic_atom": -29}, {"order": "spins opposed in half of the Ni–Ni pairs at 3.64 Å, half at 5.14 Å, 1/6 at 6.29 Å and all at 6.31 Å", "energy_meV_per_magnetic_atom": -17.6}, {"order": "parallel spins", "energy_meV_per_magnetic_atom": 0}]}, "ground_state": {"method": "r²SCAN", "program": "dft", "energy_above_hull_meV_per_atom": 22}, "notes_on_the_results": {"notes": ["By their coarse meshes of k-points, the list's energies can be several meV off.", "Spins are opposed in all of the Ni–Ni pairs at 3.63 Å and in half at 5.14 Å. The spins form alternating (1 1 −2) layers, 3.0 Å apart.", "This is the lowest state found from 11 collinear starts. The list's distances and energies, per Ni, are from rougher runs with fewer k-points, on the structure relaxed from parallel spins. With the two compared states relaxed and with the full k-points, this state lies 37 meV per Ni below parallel spins. The list leaves out further states, from −11.4 up.", "In its magnetic order, a distortion shifts atoms by up to 0.01 Å, which is averaged out in the structure that is given."]}}